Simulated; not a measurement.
{"formula": "NpSi", "space_group": "Pnma", "property": "relaxed structure and formation energy", "method": {"name": "r²SCAN", "program": "dft", "known_error": "On compounds of Pa to Cm in our tests, with or without rVV10, it missed over 50 measured formation enthalpies by 0.07 to 0.08 eV per atom and 147 volumes by 2.2% on average."}, "notes": ["A learned potential took the relaxation's first steps, and DFT finished it. No distortion of lower symmetry was looked for, except any that an order of spins or orbitals brings, so the crystal may be unstable against one.", "The values with spin–orbit coupling rest on a further run, with no atom moved and the spins started along c. All the others leave it out. With Pa to Cm we haven't tested the coupling's effect on the formation energy against measurement, and it can differ much between functionals and between programs.", "The hull is built from a list of measured and predicted phases of these elements, in the same method. Most of those were relaxed by a learned potential and then loosely by DFT, which in a few left the potential's cell as it was.", "In our tests the cohesive energies of Th to Cm missed by up to 1 eV per atom.", "The states at the Fermi level are averaged over about 0.1 eV.", "The formation energy is relative to α-Np and diamond Si.", "A partly filled 5f shell has several states in r²SCAN, and a calculation can end in one that is up to 0.1 eV per atom above the lowest, with another gap and another ranking of the magnetic orders. In our tests, r²SCAN's volumes for metals with moments on uranium, plutonium or americium ran from 6% too small to 15% too large.", "The moments on neptunium are the spins alone, without the orbital moment, which opposes the spin and is usually as large or larger. The real moments on neptunium, and their order, may be quite different, and in many such metals they vanish.", "Neptunium has no stable isotope, so this crystal is radioactive.", "DFT can miss strong correlation in the 5f bands of neptunium, so the real states at the Fermi level may be quite different.", "r²SCAN can give a metal moments that are too large, or that the real one lacks, and can choose the wrong order."], "caution": "Some of these results are doubtful; see the notes after them.", "structure": {"cell": {"a": 8.048, "b": 3.882, "c": 5.787}, "sites": [["Np", "4c", 0.1772, 0.25, 0.1073], ["Si", "4c", 0.0334, 0.25, 0.6189]], "relaxed_in": "r²SCAN", "before_relaxation": {"source": "a measured one from the Crystallography Open Database", "space_group": "Pnma", "cell": {"a": 7.798, "b": 3.836, "c": 5.666}, "sites": [["Np", "4c", 0.1791, 0.25, 0.1169], ["Si", "4c", 0.038, 0.25, 0.627]]}}, "values": {"formation_energy_eV_per_atom": -0.624, "energy_above_hull_meV_per_atom": 0, "cohesive_energy_eV_per_atom": 5.14, "band_gap_eV": 0.0, "states_at_fermi_level_per_eV_per_atom": 0.61, "unenhanced_sommerfeld_coefficient_mJ_per_K2_per_mol_of_atoms": 1.44, "density_g_per_cm3": 9.74, "volume_Å3_per_atom": 22.6, "magnetic_order": "ferromagnetic", "kind_of_order_is_decided_in_this_method": false, "net_moment_μB_per_formula_unit": 4.66, "formation_energy_with_spin_orbit_eV_per_atom": -0.573, "band_gap_with_spin_orbit_eV": 0.0, "states_at_fermi_level_with_spin_orbit_per_eV_per_atom": 0.7, "dimensions_of_bonding": 3, "is_polar": false, "nearest_neighbours_Å": {"Si–Si": 2.44, "Np–Si": 3.03}, "neighbours": {"Np": "7 Si at 3.03 to 3.18 Å and 6 Np (2 at 3.67 and 4 at 3.68 Å)", "Si": "2 Si at 2.44 Å (105° apart) and 7 Np at 3.03 to 3.18 Å"}, "lowest_mixture_of_other_formulas": [{"formula": "Np5Si4", "space_group": "P4_12_12", "share_of_atoms": 0.75, "formation_energy_eV_per_atom": -0.567, "structure_is_by_analogy": true}, {"formula": "NpSi2", "space_group": "I4_1/amd", "share_of_atoms": 0.25, "formation_energy_eV_per_atom": -0.548, "structure_is_from": "the Materials Project"}], "energy_above_that_mixture_meV_per_atom": -62}, "measured": ["Measured at an unlisted temperature: a = 7.798 Å, b = 3.836 Å and c = 5.666 Å (Journal of Alloys and Compounds 349, 172, 2003; COD 1531249). The relaxed volume is 6.7% larger. In the measured cell, the relaxed fractional coordinates put every atom within 0.06 Å of its measured place.", "Measured: volume 21.18 Å³/atom (diffraction)."], "notes_on_the_results": {"notes": ["Its volume ends 7% larger than in the measured structure from which it began, which is beyond the usual error.", "Another structure of this formula, a measured one (COD 1531252) in space group Cmcm, lies 24 meV per atom above the crystal.", "The relaxed crystal is itself among the listed phases, and the Materials Project or the COD lists a sample in its space group.", "The magnetic order is undecided, since an order that lay near or below parallel spins in rougher runs has no final run on this structure."]}, "run_times": {"relaxation_and_ground_state": ["r²SCAN single point, 5 runs (8 atoms, spin-polarised): from 35 s (60 k-points) to 2.8 min (240 k-points, light settings) on 4 vCPUs (AMD EPYC), summing to 7.9 min.", "r²SCAN single point, 18 runs (spin-polarised): from 42 s (8 atoms, 240 k-points, light settings) to 3.5 min (16 atoms, 128 k-points, light settings) on 16 vCPUs (AMD EPYC), summing to 29 min.", "r²SCAN relaxation, 7 runs (spin-polarised): from 1.9 min (8 atoms, 240 k-points, 9 steps) to 20 min (16 atoms, 120 k-points, 10 steps) on 16 vCPUs (AMD EPYC), summing to 65 min.", "r²SCAN single point with band energies (8 atoms, 490 k-points, bands at 352 k-points, spin-polarised): 2.3 min on 16 vCPUs (AMD EPYC).", "r²SCAN single point with density of states (8 atoms, 96 k-points, 768-point k-mesh for the density of states, spin-polarised): 53 s on 16 vCPUs (AMD EPYC).", "r²SCAN+SOC single point with density of states (8 atoms, 96 k-points, 768-point k-mesh for the density of states): 4.3 min on 16 vCPUs (AMD EPYC).", "Together these used 28 vCPU-hours."]}}